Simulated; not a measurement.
{"formula": "AgTaTeO6", "space_group": "P-31c", "property": "effective masses", "method": {"name": "r²SCAN without spin–orbit coupling or phonons, as the bare bands' conductivity masses, averaged over each edge's carriers at 300 K", "program": "The DFT code and BoltzTraP2 26.3.1"}, "notes": ["A carrier's mass is the harmonic mean over directions.", "The distance to the next band is the least at one k-point, among the states within 0.1 eV of the edge.", "Spin–orbit coupling on its heavy atoms can change the masses markedly.", "The remaining notes are on the crystal's structure and ground state.", "r²SCAN puts Cu's and Ag's filled d levels too high, so such a compound's gap is typically 0.8 to 1.5 eV too narrow, and can close."], "caution": "Some of these results are doubtful; see the notes after them.", "values": {"electron_mass_mₑ": 0.65, "electron_masses_by_direction_mₑ": {"in the ab plane": 0.45, "along c": 8.0}, "electron_density_of_states_mass_mₑ": 1.1, "effective_density_of_conduction_states_at_300_K_per_cm3": 2.8e+19, "conduction_bottom_at": "Γ", "distance_to_the_next_conduction_band_eV": 0.0, "hole_mass_mₑ": 2.1, "hole_masses_by_direction_mₑ": {"in the ab plane": 2.5, "along c": 1.6}, "hole_density_of_states_mass_mₑ": 4.5, "effective_density_of_valence_states_at_300_K_per_cm3": 2.4e+20, "valence_top_at": "M", "distance_to_the_next_valence_band_eV": 0.03}, "structure": {"cell": {"a": 5.292, "c": 10.195}, "sites": [["Ag", "2b", 0, 0, 0], ["Ta", "2c", "1/3", "2/3", 0.25], ["Te", "2d", "2/3", "1/3", 0.25], ["O", "12i", 0.0089, 0.3876, 0.6446]], "relaxed_in": "r²SCAN", "starting_structure": "a calculated one from the Alexandria database"}, "ground_state": {"method": "r²SCAN", "program": "dft", "energy_above_hull_meV_per_atom": 36, "magnetic_order": "none"}, "notes_on_the_results": {"notes": ["The gap of these bands, 1.10 eV, is well under HSE06's with spin–orbit coupling, 2.26, so their edges may be other states than the real ones, or have other shapes."], "on_the_method": {"known_error": "These bands' gap is far from HSE06's, which our tests don't cover, and a light band's mass can then be off by a factor of two or more."}}, "run_times": {"this_property": ["r²SCAN single point with band energies (18 atoms, 48 k-points, bands at 35 k-points): 16 s on 4 vCPUs (AMD EPYC).", "r²SCAN single point with band energies, 4 runs (18 atoms, 48 k-points): from 17 s (bands at 218 k-points) to 21 s (bands at 320 k-points) on 16 vCPUs (AMD EPYC), summing to 76 s.", "BoltzTraP2, band interpolation and Boltzmann transport (18 atoms, 6 bands, 470 irreducible k-points): 6 s on 4 vCPUs (AMD EPYC).", "Together these used 22 vCPU-minutes."]}}